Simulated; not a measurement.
{"formula": "CrPt8", "space_group": "I4/mmm", "property": "phonon-limited electrical resistivity", "method": {"name": "Harmonic phonons and their coupling to each spin's electrons by linear response in PBEsol, without spin–orbit coupling, and then the Boltzmann equation with the spins held in the ground state's order, whose result our own script scales to the converged plasma energies", "program": "dft", "known_error": "It leaves out magnons and disorder of the spins, and in our tests it gave 0.24 to 0.79 times the measured resistivities of seven magnets that are ordered at 300 K, and Fe's current a polarisation of 21%, against 77% measured in a film (arXiv:2412.20531)."}, "notes": ["Its metals are perfectly ordered here, and a real alloy of them may not be. The resistivity is the ordered model's. Scattering by disorder is left out, and can far outweigh the phonons', so the disordered alloy's may be many times higher.", "The mesh of phonons stands for a supercell 12 Å wide.", "The resistivity that is given without an axis is the inverse of the conductivity's mean over directions, any mean free path is a mean too, and each plasma energy a root mean square.", "The current is shared between the spins by Ziman's formula, as if only phonons scattered, and no collision flipped a spin.", "Magnons and disorder of the spins are left out. They add to the resistivity and mix the two spins' currents, the more so the nearer the ordering temperature is, which isn't calculated here. Spin–orbit coupling, which mixes the spins, is left out too, and may matter with Pt.", "A magnet's phonons are interpolated plainly, with no correction from the mesh for the Fermi surface, which can put λ a fifth or more off.", "These numbers are for spins that are held in order, which can itself make directions differ. If the real crystal orders only below 300 K, or not at all, then at 300 K its current isn't polarised, and any disordered moments may scatter more than the phonons do.", "It's in PBEsol since we don't run r²SCAN's linear response on magnets.", "The remaining notes are on the crystal's structure and ground state.", "r²SCAN can give a metal moments that are too large, or that the real one lacks, and can choose the wrong order."], "caution": "Some of these results are doubtful; see the notes after them.", "values": {"resistivity_300K_microohm_cm": 13, "resistivity_by_axis_300K_microohm_cm": {"a": 13, "c": 12}, "current_weighted_mean_free_path_300K_nm": 6.0, "currents_spin_polarisation_towards_the_majority_percent": -20, "largest_size_of_that_polarisation_along_any_direction_percent": 23, "carriers_by_spin": {"majority": {"plasma_energy_eV": 4.5, "states_at_fermi_level_per_eV_per_atom": 1.07, "electron_phonon_coupling_lambda": 0.55, "transport_electron_phonon_coupling": 0.58}, "minority": {"plasma_energy_eV": 4.3, "states_at_fermi_level_per_eV_per_atom": 0.49, "electron_phonon_coupling_lambda": 0.33, "transport_electron_phonon_coupling": 0.35}}}, "structure": {"cell": {"a": 8.328, "c": 3.906}, "sites": [["Cr", "2a", 0, 0, 0], ["Pt", "8h", 0.3371, 0.3371, 0], ["Pt", "8i", 0.3296, 0, 0]], "relaxed_in": "r²SCAN", "starting_structure": "a calculated one, made by putting other elements into a structure from the Materials Project or the Crystallography Open Database and relaxing it with the learned potential PET-OMat"}, "ground_state": {"method": "r²SCAN", "program": "dft", "energy_above_hull_meV_per_atom": 0, "magnetic_order": "ferromagnetic"}, "notes_on_the_results": {"notes": ["The values aren't for the structure given, but for the one to which it relaxes again in PBEsol, where its volume is 2.2% smaller. The moments within its atoms' spheres are 29% below the ground state's, and its net moment is 1.97 μB per formula unit, against the ground state's 2.28.", "Any mean free path isn't scaled to the converged plasma energies, and its convergence wasn't checked. With an eighth of the points on the mesh for the Fermi surface, the resistivity differs by up to 3%. For any spin that carries much of the current, the full mesh's density of states is within 3% of the converged one. The phonons' own mesh wasn't refined. The phonons were calculated directly at none of the wavevectors that would double the primitive cell, so an instability there could be missed."]}, "run_times": {"this_property": ["PBEsol single point, 2 runs (9 atoms, spin-polarised): 23 s (81 k-points) and 60 s (648 k-points) on 4 vCPUs (Intel Xeon).", "PBEsol relaxation (9 atoms, 320 k-points, spin-polarised, 5 steps): 11 s on 16 vCPUs (Intel Xeon).", "PBEsol DFPT electron–phonon coupling with its ground state and Boltzmann resistivity (9 atoms, 9×9×9 k-mesh, 3×3×3 q-mesh, 22×22×22 fine k- and q-mesh, spin-polarised): 3.0 h on 60 vCPUs (Intel Xeon).", "Together these used 177 vCPU-hours."]}}